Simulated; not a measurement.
{"formula": "CaRhIrO6", "space_group": "P-31c", "property": "relaxed structure and formation energy", "method": {"name": "r²SCAN", "program": "our DFT code", "known_error": "On oxides and halides in our tests, it missed measured formation enthalpies by 0.07 eV per atom and volumes by 1% on average. Its competing phases and elements may have used any of our builds. Put on one zero, their energies agreed within 0.13 meV per atom in nine of ten, but about one magnetic run in fifty ended in another state."}, "notes": ["A learned potential took the relaxation's first steps, and DFT finished it. No distortion of lower symmetry was looked for, except any that an order of spins or orbitals brings, so the crystal may be unstable against one.", "The values with spin–orbit coupling rest on a further run, with no atom moved and the spins started along c. All the others leave it out. In our tests on six compounds, our DFT code and VASP differed by 0.01 eV per atom on average in the coupling's effect on the formation energy.", "The hull is built from a list of measured and predicted phases of these elements, in the same method. Most of those were relaxed by a learned potential and then loosely by DFT, which in a few left the potential's cell as it was.", "In our tests the cohesive energies of 22 transition metals missed by 0.4 eV per atom on average, and a compound carries its elements' errors in proportion.", "The formation energy is relative to fcc Ca, fcc Rh, fcc Ir and O₂ molecules.", "Our list of phases has no other structure of this formula, so none was compared.", "Its gap is called direct or indirect in the zone of the magnetic cell, which is twice as large as the crystal's primitive cell and folds its bands.", "The magnetic orders were compared without spin–orbit coupling, which is strong on Rh and Ir, and can change which is lowest.", "r²SCAN can choose the wrong magnetic order, or give one to a crystal that really has none."], "caution": "Some of these results are doubtful; see the notes after them.", "values": {"formation_energy_eV_per_atom": -1.385, "energy_above_hull_meV_per_atom": 38, "cohesive_energy_eV_per_atom": 4.91, "band_gap_eV": 0.24, "gap_is_direct": false, "least_direct_gap_eV": 0.3, "density_g_per_cm3": 6.24, "volume_Å3_per_atom": 12.74, "magnetic_order": "antiferromagnetic", "kind_of_order_is_decided_in_this_method": false, "net_moment_μB_per_formula_unit": 0.0, "formation_energy_with_spin_orbit_eV_per_atom": -1.398, "band_gap_with_spin_orbit_eV": 0.18, "dimensions_of_bonding": 3, "is_polar": false, "nearest_neighbours_Å": {"Ir–O": 1.94, "Rh–O": 1.97, "Ca–O": 2.37}, "neighbours": {"Ca": "6 O at 2.37 Å [CaO₆ octahedron]", "Rh": "6 O at 1.97 Å [RhO₆ octahedron, angles 79 to 94°]", "Ir": "6 O at 1.94 Å [IrO₆ octahedron, angles 81 to 93°]", "O": "1 Ir at 1.94 Å, 1 Rh at 1.97 Å (Ir–O–Rh 100°) and 1 Ca at 2.37 Å"}, "shortest_distances_of_other_pairs_Å": {"Rh–Ir": 2.99, "Ca–Rh": 3.88, "Ca–Ir": 3.88}, "lowest_mixture_of_other_formulas": [{"formula": "Rh2IrO6", "space_group": "P4_2/mnm", "share_of_atoms": 0.5, "formation_energy_eV_per_atom": -0.979, "structure_is_by_analogy": true}, {"formula": "Ca3IrO6", "space_group": "R-3", "share_of_atoms": 0.278, "formation_energy_eV_per_atom": -2.364, "structure_is_from": "OQMD"}, {"formula": "Ca2Ir2O7", "space_group": "Fd-3m", "share_of_atoms": 0.153, "formation_energy_eV_per_atom": -1.795, "structure_is_from": "Alexandria"}, {"formula": "O2", "space_group": "C2/m", "share_of_atoms": 0.069, "formation_energy_eV_per_atom": -0.028, "structure_is_from": "the Materials Project"}], "energy_above_that_mixture_meV_per_atom": 38}, "structure": {"cell": {"a": 5.173, "c": 9.9}, "sites": [["Ca", "2b", 0, 0, 0], ["Rh", "2c", "1/3", "2/3", 0.25], ["Ir", "2d", "2/3", "1/3", 0.25], ["O", "12i", 0.0049, 0.3684, 0.644]], "relaxed_in": "r²SCAN", "before_relaxation": {"source": "a calculated one from the Alexandria database", "space_group": "P-31c", "cell": {"a": 5.273, "c": 9.858}, "sites": [["Ca", "2b", 0, 0, 0], ["Rh", "2c", "1/3", "2/3", 0.25], ["Ir", "2d", "2/3", "1/3", 0.25], ["O", "12i", 0.0065, 0.3741, 0.6426]]}}, "notes_on_the_results": {"notes": ["Through its 6 O, Ca shares corners with 6 Rh and 6 Ir. Through its 6 O, Rh shares edges with 3 Ir, and corners with 6 Ca. Through its 6 O, Ir shares edges with 3 Rh, and corners with 6 Ca.", "The magnetic order is undecided, since the states that were compared may fill their orbitals differently.", "In its magnetic order, a distortion strains the crystal by up to 1.1% and shifts atoms by up to 0.02 Å, which is averaged out in the structure that is given. Before that averaging, Rh has 6 O (2 at 1.95, 2 at 1.97 and 2 at 1.99 Å); Ir has 6 O (2 at 1.92, 2 at 1.94 and 2 at 1.95 Å).", "Spin–orbit coupling changes the gap by at most a third, and on average narrows the direct gaps by under a third of the least one, so the bands are taken not to be inverted by it. Its band edges weren't searched for again with spin–orbit coupling, so its gap with that may be too wide.", "Without a U, the gap in r²SCAN of a compound with moments on an open d shell can be several times too narrow."]}, "run_times": {"relaxation_and_ground_state": ["The learned potential PET-MAD, first guess at the structure, which DFT may not use (18 atoms): 14 s on 4 vCPUs (AMD EPYC).", "Our DFT code, r²SCAN single point, 12 runs (18 atoms): from 14 s (150 k-points, light settings) to 39 s (150 k-points, spin-polarised, light settings) on 4 vCPUs (AMD EPYC), summing to 5.2 min.", "Our DFT code, r²SCAN single point, 22 runs (spin-polarised): from 8 s (18 atoms, 192 k-points, light settings) to 61 s (36 atoms, 96 k-points, light settings) on 16 vCPUs (AMD EPYC), summing to 8.4 min.", "Our DFT code, r²SCAN relaxation, 5 runs (spin-polarised): from 17 s (18 atoms, 196 k-points, 7 steps) to 49 s (36 atoms, 90 k-points, 7 steps) on 16 vCPUs (AMD EPYC), summing to 2.7 min.", "Our DFT code, r²SCAN single point, 2 runs (18 atoms, 150 k-points, spin-polarised, light settings): 3.8 to 5.6 min each on 4 vCPUs (AMD EPYC).", "Our DFT code, r²SCAN single point with band energies, 4 runs (36 atoms, spin-polarised): from 22 s (36 k-points, bands at 14 k-points) to 80 s (90 k-points, bands at 121 k-points) on 16 vCPUs (AMD EPYC), summing to 3.2 min.", "Our DFT code, r²SCAN+SOC single point with band energies (36 atoms, 36 k-points, bands at 14 k-points): 73 s on 16 vCPUs (AMD EPYC).", "Together these used 5.2 vCPU-hours."]}}